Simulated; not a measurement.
{"title": "Selective deposition: MoCl₅ [molybdenum pentachloride] on a layer of the inhibitor SiMe₃(NMe₂) [(dimethylamino)trimethylsilane] on W(110), with half a layer of O in threefold hollows (2×1)", "layer": {"each_molecule_binds_by": "SiMe₃(NMe₂) → SiC₃H₉* + C₂H₆N*", "molecules_in_the_full_cell": 2, "molecules_per_nm2": 1.2, "note": "The layer is taken as given here, whether or not it would form and last at a process's temperature."}, "notation": "A star marks what is bound to the surface, and an inhibitor's group is written as its formula in square brackets.", "series": [{"series": "Selective deposition: MoCl₅ [molybdenum pentachloride] on a layer of SiMe₃(NMe₂) [(dimethylamino)trimethylsilane] on each surface", "what_changes": "the surface"}, {"series": "Selective deposition: each precursor on a layer of SiMe₃(NMe₂) [(dimethylamino)trimethylsilane] on W(110), with half a layer of O in threefold hollows (2×1)", "what_changes": "the precursor"}, {"series": "Selective deposition: MoCl₅ [molybdenum pentachloride] on a layer of each inhibitor on W(110), with half a layer of O in threefold hollows (2×1)", "what_changes": "the inhibitor"}], "method": {"slab": "The slab was cut from the bulk crystal, with 4 atomic layers. The lowest 2 are held at the bulk's places. Its pattern was then repeated in a wider cell. Learned potentials proposed the layer's packing. For this record DFT relaxed all but the 48 held atoms of the slab's 152 (W₉₆Si₂C₁₀H₃₀N₂O₁₂), in a periodic cell of 13.78 by 12.94 Å at 108° (1.70 nm²) that is 27.5 Å high. Those atoms and that height are the full layer's.", "dft": "Plane-wave PAW DFT, with a cutoff of 540 eV (around which the plane waves fade out), a 2×2 mesh of k-points shifted from Γ by 0.5 and 0.5 of a step, Gaussian smearing of 0.2 eV and a dipole correction. Each gas is one molecule in a box, at the same cutoff. Structures were converged on r²SCAN+rVV10's own forces, to 0.05 eV/Å, or at worst 0.1, unless a doubt says otherwise, by our optimiser, in which a learned potential only chooses the next point. Each energy is then a single point with a search for lower electronic states, magnetic ones included. The values in optB88-vdW and rev-vdW-DF2 are such single points on r²SCAN+rVV10's structures, and not those methods' own minima or saddles.", "search": "The structures were proposed by the potential PET-MAD (PET-MAD-S 1.6, learned from r²SCAN without spin), with D3(BJ) added. For binding, the whole precursor was dropped on the layer from up to 32 starts, and the lowest were briefly annealed with the layer. A reaction's own start counts as bound too, unless the potential's way in to it has a hump that would hinder it. A lower start behind such a hump is noted, or listed as a reaction if it binds by over 1.8 eV. Each search's energies count from the lowest, in DFT, of a few forms of the layer alone, among them any lower one that it had itself made. These reactions were searched, unless a note says otherwise: the sort that is fastest on the clean face and up to two others, at the roomiest places that the layer leaves, and the likeliest of a few sorts of attack on the inhibitor. For each, the precursor was lowered into the layer from up to 32 starts, held with its bonds half made, and annealed. The lowest structures were climbed to saddles, or scanned along those bonds. Where the top was low, the precursor was also drawn back out by stages, to look for a higher point on its way in. DFT then converged the best path's top and its products, but didn't follow the path between them. A saddle has a negative curvature in DFT along the reacting bonds, and may have soft unstable motions besides. Where none was reached, the top is a structure that springs held, without the springs' energy, which can lie above or below the true saddle. Where the way in has a top too, the values are for the one whose free energy at 500 K is estimated to be higher, and each rate takes whichever is higher by its own method and temperature. A second learned potential also annealed some of the best structures, and its structure is used where DFT found that clearly lower. A lower pose or path, or another reaction altogether, may exist.", "states": "All of these are r²SCAN+rVV10's, unless a key names another method. An atom's number is its place in the cell, and a bonded neighbour is any atom within about 1.3 times the sum of the covalent radii, which at a saddle can be a mere contact. Energies count from the surface before the step, with any arriving gas far away. Atoms' moments are Hirshfeld's. The dipole is the whole cell's, and is positive where its positive end is on top. The room above a site is the mean distance to the inhibitors' nearest heavy atom from points 1.5, 3 and 4.5 Å above it, each counted up to 6 Å. Positions are those of the precursor and the atoms that hold it, with the vacuum along +z.", "rates": "Rates are by transition-state theory, from each named method's energies on r²SCAN+rVV10's structures, with a value for each temperature. The spread is the range of the methods' logarithms. rev-vdW-DF2 and optB88-vdW are close kin, so their agreement shows little. Gases are ideal, with their translation, rigid rotation, symmetry number and spin. Vibrations from the clean face are r²SCAN+rVV10's harmonic ones for the same sort of state without the inhibitor, so they leave out any entropy that crowding takes. Estimated vibrations come from a rule of ours, which turns a gas's rigid motions into soft vibrations and is fitted to calculated ones, so their prefactors are only typical ones. On 919 calculated states, most of them outside that fit, it misses the free energy's thermal part by 12% on average (about 13-fold in a rate at 280 °C), and by far more with bulky ligands, so it's shifted to match a like calculated state where there is one. Every site is taken to cover 0.2 nm², to match the calculated one, to ignore its neighbours and to trap each molecule that strikes it while it's empty. Desorption follows from that by detailed balance. “At once” marks a constant over kT/h, about 10¹³ s⁻¹, where this theory fails and no spread is given. A reaction's rate is how fast an unreacted site is converted for good, if that were its only reaction. A product can fall back until its by-product leaves, or until a further step uses it up, which is assumed to take a second. Only the time that a site spends unreacted is counted, so a rate can exceed that step's. A reaction with no barrier, whose product lies below the bound molecule, is taken straight from the gas, with no wait as that molecule, so its rate is an upper limit. The rate includes the wait for a molecule, so it can't exceed the collisions, and methods that all reach that limit may still differ on the barrier. Tunnelling, other conformers and a weakly bound molecule's free gliding are left out, so the spread isn't the whole error. These are single steps on an ideal face, and not rates of growth."}, "known_errors": ["This method's transition states missed our check against measurements: r²SCAN+rVV10 put 18 of 19, mostly of small molecules on silicon and metals, lower against the gas than experiments do, and was off by 0.38 eV on average (76% of their mean size, or 3.7 decades in a rate at 250 °C), and rev-vdW-DF2 by 0.30 eV (59%). A second check judged r²SCAN+rVV10's mean errors by pass marks that we fixed beforehand. Its measurements are mostly of small molecules, and its desorptions mostly of weakly bound ones, near 200 K. The 55 free-energy barriers to desorption from metals were 22% off, mostly too high, which passes, but is no better than guessing one value for all (rev-vdW-DF2 was 30% off, mostly too low, and misses). Without Au and Ag r²SCAN+rVV10's error is 32%, which would miss. The 31 on bare oxides and graphite were 18% off, which passes (rev-vdW-DF2 was 29% off, and misses). The 20 prefactors of desorption were 1.5 decades off, mostly too high, which only just passes, but is no better than guessing one value for all. The 16 free-energy barriers to a first reaction on metals were 26% off, mostly too low, which misses (rev-vdW-DF2 was 26% off, mostly too low, and misses). The 14 free-energy barriers to a layer's decomposition on metals were 51% off, mostly too high, which misses, and is no better than guessing one value for all (rev-vdW-DF2 was 50% off, and misses). The worst was four times too high, in a perfect layer that left its fragments no free site, and 3 more layers gave no value. The 10 chances that a precursor reacts at a collision were 4.2 decades off, too high in 8, which misses, and is no better than guessing one value for all (rev-vdW-DF2 was 4.0 decades off, too high in 8, and misses). About half of those references are our estimates from the dose that saturates a face, whereas the calculation is for its best site. The 12 chances that H₂ or CH₄ reacts at a collision with a metal were 1.6 decades off, too high in 12, which passes (rev-vdW-DF2 was 1.0 decades off, too high in 10, and passes). The 43 full layers' densities were 27% off, which misses. On metals the outcome was right for 42 of 43 molecules that react on heating, and 18 of 27 that leave whole, which misses. Another 5 of its slowest cases hadn't ended. No rate was checked for a precursor of Mo, Ru or Hf, on a native oxide, or for any precursor on a layer.", "The layer is one packing in a small periodic cell, on an ideal slab, and a missing molecule repeats in every cell. A real layer has a range of gaps, and boundaries and dirt, and can spread aside to make room. A co-reactant can also change it, as by hydrolysing a silane's remaining ligands. So these numbers don't say whether a real film grows. No barrier in a layer has been checked against a measurement.", "Forty cases on layers were searched again, from another seed and with twice the effort. In r²SCAN+rVV10, 76 bound states moved by 0.06 eV on average (5% of the binding), and three were lower by 0.2 to 0.9 eV. 126 reactions' tops moved by 0.15 eV (13% of their mean distance from the gas's level): 12 were lower by 0.2 to 1.3 eV, and 14 higher by 0.2 to 1.0. So the fastest rate at 250 °C moved over a hundredfold on 17 of 75 faces. Both searches share their potentials and their rules for sites, and can miss the same path.", "Outside the rates, energies are electronic ones, extrapolated to no smearing, with no zero-point, thermal or entropy terms and no spin–orbit coupling. They hold for this slab and coverage, and the slab's size wasn't varied for this case.", "These are calculated steps on ideal slabs, and no forecast of whether or where a film grows, even where the methods agree. A rule that we built on such steps called 22 of 50 published cases of selective deposition rightly (44%), where always saying “no selectivity” gets 25."], "on_the_full_layer": {"the_layer_alone": {"room_above_the_roomiest_site_Å": 4.0, "work_function_eV": 3.63, "dipole_e_Å": 1.38}, "binding": {"notes_on_the_results": {"doubts": ["No sound bound state of the whole precursor was found, but a pose reacted as DFT relaxed it."]}}, "reactions": [{"sort": "a reaction in which its Mo–Cl bond parts", "equation": "MoCl₅ → MoCl₄* + Cl*", "outcome": "DFT converged a saddle, which in the learned potential leads from the whole precursor to the products. On the way in between the inhibitors, the potential found no hump that lay above both its own top of the reaction and a level 1.1 eV under the gas.", "values": [{"quantity": "energy of the saddle, from the layer and the gas apart", "eV": {"r²SCAN+rVV10": -1.62, "optB88-vdW": -1.14, "rev-vdW-DF2": -0.98}, "agreement": "The slab's 3 methods with dispersion agree on the sign, and span 0.64 eV, or 40% of r²SCAN+rVV10's value."}, {"quantity": "reaction energy with all the products on the surface, from the layer and the gas apart", "eV": {"r²SCAN+rVV10": -2.57, "optB88-vdW": -2.21, "rev-vdW-DF2": -2.2}, "agreement": "The slab's 3 methods with dispersion agree on the sign, and span 0.37 eV, or 14% of r²SCAN+rVV10's value."}], "notes": ["In optB88-vdW the atoms' moments differ much from r²SCAN+rVV10's in the products on the surface.", "In rev-vdW-DF2 the atoms' moments differ much from r²SCAN+rVV10's in the products on the surface."], "states": [{"state": "the reaction's top", "energy_eV": -1.62, "lengths_Å": {"Mo153–Cl155": 3.21, "Cl155–W96": 3.67, "Mo153–O104": 2.22}, "height_of_its_Mo_above_the_undisturbed_layer's_highest_heavy_atom_Å": -0.8, "bonded_neighbours_Å": {"W96": "O107 2.05, O108 2.08, 10 W at 2.70 to 3.19", "O104": "W80 2.08, W92 2.10, W94 2.13, Mo153 2.22", "Mo153": "O104 2.22, Cl156 2.30, Cl157 2.32, Cl158 2.32, Cl154 2.70, W94 3.27", "Cl155": "W84 2.47, W77 2.49"}, "bader_charges_e": {"W96": 0.68, "O104": -1.23, "Mo153": 1.66, "Cl155": -0.62}, "moments_muB": {"cell": 2.6, "W96": -0.01, "O104": 0.03, "Mo153": 2.16, "Cl155": 0.01}, "work_function_eV": 4.84, "dipole_e_Å": 0.25}, {"state": "the products on the surface", "energy_eV": -2.57, "lengths_Å": {"Mo153–Cl155": 4.12, "Cl155–W96": 2.43, "Mo153–O104": 2.13}, "height_of_its_Mo_above_the_undisturbed_layer's_highest_heavy_atom_Å": -1.3, "bonded_neighbours_Å": {"W96": "O107 2.06, O108 2.09, Cl155 2.43, 10 W at 2.68 to 3.20", "O104": "W80 2.04, W92 2.10, W94 2.13, Mo153 2.13", "Mo153": "O104 2.13, Cl156 2.33, Cl158 2.34, Cl157 2.35, Cl154 2.54, W94 2.95, W92 2.95, W77 3.15", "Cl155": "W96 2.43, W89 2.50, W84 2.57"}, "bader_charges_e": {"W96": 0.82, "O104": -1.19, "Mo153": 1.52, "Cl155": -0.56}, "moments_muB": {"cell": 1.23, "W96": 0.0, "O104": 0.02, "Mo153": 1.21, "Cl155": 0.0}, "work_function_eV": 4.7, "dipole_e_Å": 0.38}], "positions_Å": {"the reaction's top": "W73 -0.41 8.18 12.69; W77 1.36 6.09 12.68; W80 -1.94 2.08 12.66; W84 3.20 4.15 12.56; W92 0.74 3.00 12.68; W94 -1.04 5.07 12.67; W96 5.76 5.16 12.72; O104 -0.90 3.35 13.93; Mo153 -0.22 4.38 15.77; Cl154 -0.03 6.92 14.88; Cl155 2.65 5.32 14.66; Cl156 -2.34 4.70 16.60; Cl157 -0.04 2.24 16.63; Cl158 0.87 5.32 17.59"}}, {"sort": "the reaction of a pose as DFT relaxed it", "equation": "MoCl₅ → its products* (Mo–Cl parted)", "outcome": "A pose that the learned potential had reached from the gas, with springs keeping the precursor whole, reacted as DFT relaxed it. No barrier before that pose was searched for.", "values": [{"quantity": "reaction energy with all the products on the surface, from the layer and the gas apart", "eV": {"r²SCAN+rVV10": -2.41, "optB88-vdW": -2.02, "rev-vdW-DF2": -1.8}, "agreement": "The slab's 3 methods with dispersion agree on the sign, and span 0.61 eV, or 25% of r²SCAN+rVV10's value."}], "states": [{"state": "the products on the surface", "energy_eV": -2.41, "height_of_its_Mo_above_the_undisturbed_layer's_highest_heavy_atom_Å": 0.9, "bonded_neighbours_Å": {"Mo153": "Cl154 2.26, Cl157 2.26, Cl158 2.26, Cl155 2.28, Cl156 2.74"}, "bader_charges_e": {"Mo153": 1.84}, "moments_muB": {"cell": 2.02, "Mo153": 1.59}, "work_function_eV": 4.51, "dipole_e_Å": 0.56}]}], "not_searched": ["No further reaction was searched, since in the learned potential the precursor reacts freely with the face itself."], "rates": {"celsius": [250, 400, 550], "gas_pressure_Pa": 10, "log10_collisions_with_a_site_per_second": [4.1, 4.1, 4.0], "reactions": [{"equation": "MoCl₅ → MoCl₄* + Cl*", "note": "By r²SCAN+rVV10 at 550 °C its product mostly falls back, so its rate rests on the assumed further step, and would be higher if that is quicker.", "vibrations": "from the clean face and estimated", "log10_reverse_rate_constant_per_second": {"r²SCAN+rVV10": [3.5, 5.6, 7.0], "rev-vdW-DF2": [1.0, 3.7, 5.4], "optB88-vdW": [2.3, 4.7, 6.3], "spread": [2.5, 1.9, 1.6]}, "log10_rate_of_first_reaching_its_product_per_site_per_second": {"r²SCAN+rVV10": [4.1, 4.1, 4.0], "rev-vdW-DF2": [4.1, 4.1, 3.9], "optB88-vdW": [4.1, 4.1, 4.0], "spread": [0.0, 0.0, 0.1]}, "log10_rate_per_site_per_second_if_it_were_the_only_reaction": {"r²SCAN+rVV10": [4.1, 4.0, 1.3], "rev-vdW-DF2": [4.1, 1.8, -1.0], "optB88-vdW": [4.1, 2.0, -0.9], "spread": [0.0, 2.2, 2.3]}}, {"equation": "MoCl₅ → its products* (Mo–Cl parted)", "note": "No barrier was found on the path to its product. By r²SCAN+rVV10 at 400 °C its product mostly falls back, so its rate rests on the assumed further step, and would be higher if that is quicker.", "vibrations": "estimated", "log10_rate_per_site_per_second_if_it_were_the_only_reaction": {"r²SCAN+rVV10": [4.1, 3.3, 0.3], "rev-vdW-DF2": [2.5, -1.1, -3.4], "optB88-vdW": [4.0, 0.5, -2.1], "spread": [1.6, 4.4, 3.7]}}]}}, "on_the_layer_with_one_molecule_missing": {"the_layer_alone": {"room_above_the_roomiest_site_Å": 5.9, "work_function_eV": 4.18, "dipole_e_Å": 0.87}, "binding": {"value": {"quantity": "adsorption energy of the whole precursor, which is negative where it binds", "eV": {"r²SCAN+rVV10": -3.75, "optB88-vdW": -3.05, "rev-vdW-DF2": -3.11}, "agreement": "The slab's 3 methods with dispersion agree on the sign, and span 0.70 eV, or 19% of r²SCAN+rVV10's value."}, "held_by": "bonding of its Mo to the face's W and bonding of its Cl to the face's W", "shortest_distances_Å": {"its Cl to the face's W": 2.48, "its Mo to the face's W": 2.66}, "height_of_its_Mo_above_the_undisturbed_layer's_highest_heavy_atom_Å": -1.4, "bader_charge_of_the_bound_molecule_e": -1.42}, "reactions": [{"sort": "a reaction in which its Mo–Cl bond parts", "equation": "MoCl₅ → MoCl₄* + Cl*, where the product has changes beyond this equation (1 more Cl parted from the Mo)"}, {"sort": "the reaction of a pose as DFT relaxed it", "equation": "MoCl₅ → its products* (Mo–Cl parted)", "outcome": "A pose that the learned potential had reached from the gas, with springs keeping the precursor whole, reacted as DFT relaxed it. No barrier before that pose was searched for.", "values": [{"quantity": "reaction energy with all the products on the surface, from the layer and the gas apart", "eV": {"r²SCAN+rVV10": -4.07, "optB88-vdW": -3.4, "rev-vdW-DF2": -3.27}, "agreement": "The slab's 3 methods with dispersion agree on the sign, and span 0.80 eV, or 20% of r²SCAN+rVV10's value."}], "states": [{"state": "the products on the surface", "energy_eV": -4.07, "height_of_its_Mo_above_the_undisturbed_layer's_highest_heavy_atom_Å": -1.0, "bonded_neighbours_Å": {"Mo131": "O103 2.16, O105 2.17, Cl135 2.30, Cl132 2.31, Cl136 2.49, Cl134 2.50, W93 3.01"}, "bader_charges_e": {"Mo131": 1.82}, "moments_muB": {"cell": 2.51, "Mo131": 2.05}, "work_function_eV": 5.05, "dipole_e_Å": 0.06}], "positions_Å": {"the products on the surface": "W74 8.19 6.20 12.69; W80 11.84 2.06 12.81; W81 6.73 -0.03 12.75; W82 10.09 4.15 12.67; W93 9.44 1.00 12.62; W95 7.62 3.09 12.69; O103 9.60 -0.72 13.90; O105 7.92 1.42 13.90; Mo131 8.96 0.50 15.56; Cl132 9.98 -0.99 17.00; Cl133 8.64 4.48 14.65; Cl134 6.83 -0.76 15.25; Cl135 8.10 1.98 17.09; Cl136 11.06 1.80 15.23"}}], "not_searched": ["No further reaction was searched, since in the learned potential the precursor reacts freely with the face itself."], "note_on_the_rates": "The bound precursor hardly leaves at these temperatures, so its metal is taken up however slowly it then reacts.", "rates": {"celsius": [250, 400, 550], "gas_pressure_Pa": 10, "log10_collisions_with_a_site_per_second": [4.1, 4.1, 4.0], "the_whole_molecule": {"vibrations": "estimated", "entropy_of_adsorption_J_per_mol_K_at_400_C_and_1_bar": -187, "desorption": {"log10_prefactor_per_second_at_400_C": 17.6, "arrhenius_activation_energy_eV_at_400_C": {"r²SCAN+rVV10": 3.61, "rev-vdW-DF2": 2.96, "optB88-vdW": 2.91}, "log10_rate_constant_per_second": {"r²SCAN+rVV10": [-17.2, -9.4, -4.5], "rev-vdW-DF2": [-11.0, -4.6, -0.5], "optB88-vdW": [-10.5, -4.2, -0.2], "spread": [6.7, 5.2, 4.3]}}, "log10_share_of_sites_taken_if_it_did_not_react": {"r²SCAN+rVV10": [0.0, 0.0, 0.0], "rev-vdW-DF2": [0.0, 0.0, 0.0], "optB88-vdW": [0.0, 0.0, 0.0], "spread": [0.0, 0.0, 0.0]}}, "reactions": [{"equation": "MoCl₅ → MoCl₄* + Cl*, where the product has changes beyond this equation (1 more Cl parted from the Mo)"}, {"equation": "MoCl₅ → its products* (Mo–Cl parted)", "note": "No barrier was found on the path to its product, so its rate is an upper limit.", "vibrations": "estimated", "log10_chance_that_a_colliding_molecule_reacts_before_it_leaves": {"r²SCAN+rVV10": [0.0, 0.0, 0.0], "rev-vdW-DF2": [0.0, 0.0, 0.0], "optB88-vdW": [0.0, 0.0, 0.0], "spread": [0.0, 0.0, 0.0]}, "log10_rate_per_site_per_second_if_it_were_the_only_reaction": {"r²SCAN+rVV10": [4.1, 4.1, 4.0], "rev-vdW-DF2": [4.1, 4.1, 4.0], "optB88-vdW": [4.1, 4.1, 4.0], "spread": [0.0, 0.0, 0.0]}}]}}, "run_times": ["annealing of the layer with the learned potential PET-MAD and D3(BJ), 2 runs (130 to 152 atoms): 310 to 392 s each on 16 vCPUs (Intel Xeon).", "search for the precursor's poses on the layer with the learned potential PET-MAD and D3(BJ), 2 runs (136 to 158 atoms): 514 to 858 s each on 16 vCPUs (AMD EPYC, Intel Xeon).", "search for the precursor's reaction in the layer with the learned potential PET-MAD and D3(BJ), 2 runs (136 to 158 atoms): 1,790 to 2,612 s each on 16 vCPUs (AMD EPYC).", "r²SCAN+rVV10 relaxation of a molecule in the DFT code, with the learned potential PET-MAD choosing the steps (6 atoms): 104 s on 8 vCPUs (AMD EPYC).", "r²SCAN+rVV10 single point of a molecule in the DFT code, with a search for lower electronic states (6 atoms): 59 s on 8 vCPUs (AMD EPYC).", "r²SCAN+rVV10 relaxation, with the learned potential PET-MAD choosing the steps, 8 runs (136 to 158 atoms): 498 to 1,657 s each on 32 vCPUs (AMD EPYC, Intel Xeon).", "r²SCAN+rVV10 single point, with a search for lower electronic states, 7 runs (136 to 158 atoms): 336 to 1,591 s each on 32 vCPUs (AMD EPYC, Intel Xeon).", "r²SCAN+rVV10 relaxation, with the learned potential PET-MAD choosing the steps, 2 runs (130 to 152 atoms): 61 to 129 s each on 16 vCPUs (AMD EPYC, Intel Xeon).", "r²SCAN+rVV10 single point, with a search for lower electronic states, 2 runs (130 to 152 atoms): 1,072 to 1,145 s each on 16 vCPUs (AMD EPYC).", "r²SCAN+rVV10 search for a saddle in the DFT code, with the learned potential PET-MAD choosing the steps, 3 runs (136 to 158 atoms): 1,405 to 2,516 s each on 32 vCPUs (AMD EPYC).", "anneals by molecular dynamics, and relaxations with a learned potential, and not DFT, 4 runs (136 to 158 atoms): 59 to 110 s each on one shared H100.", "rev-vdW-DF2 single point, with a search for lower electronic states, 2 runs (130 to 152 atoms): 756 to 1,175 s each on 16 vCPUs (Intel Xeon).", "optB88-vdW single point, with a search for lower electronic states, 2 runs (130 to 152 atoms): 583 to 918 s each on 16 vCPUs (AMD EPYC, Intel Xeon).", "rev-vdW-DF2 single point of a molecule in the DFT code, with a search for lower electronic states (6 atoms): 35 s on 8 vCPUs (AMD EPYC).", "optB88-vdW single point of a molecule in the DFT code, with a search for lower electronic states (6 atoms): 36 s on 8 vCPUs (AMD EPYC).", "rev-vdW-DF2 single point, with a search for lower electronic states, 7 runs (136 to 158 atoms): 258 to 595 s each on 32 vCPUs (AMD EPYC, Intel Xeon).", "optB88-vdW single point, with a search for lower electronic states, 7 runs (136 to 158 atoms): 325 to 722 s each on 32 vCPUs (AMD EPYC, Intel Xeon)."]}